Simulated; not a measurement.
{"formula": "ZnP3", "space_group": "Pmmn", "property": "lattice thermal conductivity", "of": {"temperature_K": 300}, "method": {"name": "the phonons' Boltzmann equation with three-phonon, four-phonon and isotope scattering but none by electrons, and wave-like tunnelling between branches, on forces from r²SCAN", "program": "The DFT code, phono3py 4.13 and FourPhonon 1.3, with our own scripts for the force constants", "known_error": "In our test on six metals, against the lattice's part in published calculations that have the electrons' scattering, three came within 15% and three were about 2 to 4 times too high, and four carbides and nitrides that we checked for their high values were 4 to 9 times too high."}, "notes": ["The conductivity is a mean over directions, for the perfect lattice as it is at 0 K, whether or not that survives to this temperature.", "The force constants were fitted to the forces in 140 randomly displaced supercells, without the long-range forces of Born charges, which need a gap.", "In r²SCAN the crystal has no gap, or one of under 0.1 eV. Heat that electrons carry, which is most of a good metal's, is left out, and so is their scattering of phonons. In our test, InAs, InSb and black phosphorus, whose calculated gaps are under 0.1 eV, came within 13% of their measured conductivities. Cu, TiC and θ-TaN came within 15% of the lattice's part in published calculations that have that scattering, but W was 4 times as high. Al was about 2 to 3.5 times as high as published even without it. TiN, HfN, TaC and NbC, which were checked for their high values, were 4 to 9 times as high as published lattice parts.", "The strongest bonds set the cubic forces' share, which says little of a loosely held atom.", "The carriers' medians are weighted by the heat that each mode carries, and that of the free path needn't be the product of the other two. These medians follow whichever modes still carry the heat, so more scattering can raise them.", "Branches are counted from the lowest at each wavevector.", "The phonons' mesh has 1,755 wavevectors, and a listed mode's share of the heat is that of all its equivalent wavevectors together. The modes nearest Γ also stand for the longer waves that the mesh misses, so their shares, and those of the lowest frequencies, depend on the mesh.", "Tunnelling between branches is in the conductivity, and is left out of the shares of the heat and of the medians.", "The grains' walls are taken to scatter every phonon. The values by axis within one grain include tunnelling.", "An element's sites are numbered in the order in which the structure lists them.", "The heat capacity and the diffusivity too are the vibrations' alone.", "The supercells' electrons are smeared by 0.2 eV, which weakens any anomaly that comes from the Fermi surface.", "Wavevectors q are in the reciprocal axes of the conventional cell."], "caution": "Some of these results are doubtful; see the notes after them.", "values": {"conductivity_W_per_m_K": 13, "conductivity_by_axis_W_per_m_K": {"a": 13, "b": 15, "c": 11}, "isotopically_pure_conductivity_W_per_m_K": 14, "conductivity_in_100_nm_grains_W_per_m_K": 6.7, "conductivity_by_axis_within_one_100_nm_grain_W_per_m_K": {"a": 7.8, "b": 6.8, "c": 5.5}, "frequency_below_which_heat_is_carried_in_100_nm_grains_cm-1": {"50%": 85, "90%": 184}, "percent_of_heat_by_the_lowest_three_branches_in_100_nm_grains": 62, "lattice_thermal_diffusivity_mm2_per_s": 6.8, "isochoric_heat_capacity_MJ_per_m3_K": 1.93, "heat_carriers": {"median_free_path_nm": 91, "median_speed_km_per_s": 3.4, "median_lifetime_ps": 26, "percent_of_heat_capacity_that_carries_half_the_heat": 0.81}, "frequency_below_which_heat_is_carried_cm-1": {"50%": 63, "90%": 150}, "percent_of_heat_by_frequency_cm-1": {"0 to 20": 5, "20 to 40": 23, "40 to 60": 18, "60 to 80": 21, "80 to 100": 13, "100 to 120": 5, "120 to 140": 3, "140 to 160": 4, "160 to 180": 2, "180 to 200": 1, "over 200": 4}, "percent_of_heat_by_branch": {"1": 31, "2": 24, "3": 24, "4": 4, "5": 2, "6": 1, "7 to 24": 14}, "modes_that_carry_the_most_heat": [{"branch": 3, "at": "q = (0, 1/9, 0)", "equivalent_wavevectors": 2, "frequency_cm-1": 35, "speed_km_per_s": 6.8, "lifetime_ps": 200, "percent_of_heat": 3.9}, {"branch": 3, "at": "q = (0, 0, 1/13)", "equivalent_wavevectors": 2, "frequency_cm-1": 28, "speed_km_per_s": 5.3, "lifetime_ps": 210, "percent_of_heat": 2.7}, {"branch": 1, "at": "q = (0, 1/9, 0)", "equivalent_wavevectors": 2, "frequency_cm-1": 18, "speed_km_per_s": 3.6, "lifetime_ps": 400, "percent_of_heat": 2.2}, {"branch": 1, "at": "q = (0, 1/9, 1/13)", "equivalent_wavevectors": 4, "frequency_cm-1": 24, "speed_km_per_s": 3.3, "lifetime_ps": 270, "percent_of_heat": 2.2}, {"branch": 1, "at": "q = (1/15, 1/9, 1/13)", "equivalent_wavevectors": 8, "frequency_cm-1": 27, "speed_km_per_s": 3.6, "lifetime_ps": 110, "percent_of_heat": 2.1}, {"branch": 1, "at": "q = (1/15, 0, 0)", "equivalent_wavevectors": 2, "frequency_cm-1": 19, "speed_km_per_s": 3.6, "lifetime_ps": 310, "percent_of_heat": 1.8}, {"branch": 3, "at": "q = (0, 1/9, 1/13)", "equivalent_wavevectors": 4, "frequency_cm-1": 49, "speed_km_per_s": 6.6, "lifetime_ps": 50, "percent_of_heat": 1.7}, {"branch": 3, "at": "q = (1/15, 1/9, 0)", "equivalent_wavevectors": 4, "frequency_cm-1": 48, "speed_km_per_s": 6.3, "lifetime_ps": 52, "percent_of_heat": 1.6}], "heat_capacity_weighted_anharmonic_linewidth_percent_of_frequency": 1.2, "cubic_forces_at_classical_thermal_displacements_percent_of_harmonic": 16, "four_phonon_percent_of_heat_carrying_phonons_scattering": 5, "tunnelling_percent_of_conductivity": 1}, "structure": {"origin_choice": 2, "cell": {"a": 4.195, "b": 7.269, "c": 4.863}, "sites": [["Zn", "2a", 0.25, 0.25, 0.0842], ["P", "2b", 0.25, 0.75, 0.1544], ["P", "4e", 0.25, 0.0022, 0.4044]], "relaxed_in": "r²SCAN", "starting_structure": "a calculated one from the Alexandria database"}, "ground_state": {"method": "r²SCAN", "program": "dft", "energy_above_hull_meV_per_atom": 69, "magnetic_order": "none"}, "notes_on_the_results": {"notes": ["The conductivity would be 6% higher without four-phonon scattering, and unchanged in the relaxation-time approximation.", "Our own correction for the longest sound waves, which phono3py's mesh samples poorly, gives 12% of the conductivity.", "By the fitted force constants, the lowest optical mode at Γ is 103 cm⁻¹, moving the atoms mostly along a, with 84% of its kinetic energy on Zn and 16% on P (16% on P1); and the lowest mode of the waves that double the cell, at q = (1/2, 0, 1/2), is 42 cm⁻¹, with 52% of its kinetic energy on Zn and 48% on P (33% on P2 and 15% on P1). A mode can be low because its atoms are heavy, so these shares needn't show which atom is held most loosely. But a separate calculation by frozen waves gave 15i cm⁻¹ for the lowest mode of the waves that double the cell. So at least one of the two calculations is off there, and the conductivity may be too.", "The fitted force constants give no imaginary phonon.", "Its harmonic spectrum, by frozen waves, leaves it unsettled whether any mode is imaginary. The lowest came out at 15i cm⁻¹ at q = (1/2, 0, 1/2)."]}, "run_times": {"this_property": ["Drawing of randomly displaced supercells: 1 s on 4 vCPUs (Intel Xeon).", "r²SCAN single point, 144 runs: from 5 s (24 atoms, 36 k-points) to 33 s (40 atoms, 36 k-points) on 16 vCPUs, summing to 27 min.", "phono3py and FourPhonon, phonon Boltzmann transport with three-phonon scattering and randomly sampled four-phonon processes, after a fit of force constants to given forces (8 atoms, 1,755 three-phonon q-points): 5.6 min on 16 vCPUs (Intel Xeon).", "Together these used 8.7 vCPU-hours."]}}